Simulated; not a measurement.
{"formula": "NiCoTeO6", "space_group": "P4_2nm", "property": "band gap", "method": {"name": "HSE06, without phonons or spin–orbit coupling, but for the values that name the coupling", "program": "dft", "known_error": "In our tests on 44 magnetic insulators of 3d metals, HSE06 missed the measured gap, mostly an edge of absorption, by 0.7 eV on average, and was usually too wide."}, "notes": ["Those differ slightly, which adds to the error of any difference between the runs, and can by itself fail a check.", "The least direct gap is taken within one spin.", "HSE06 can hold up moments and open a false gap in a compound that is really a metal, as many with one d electron or a mixed valence are.", "That is with the moments along c, and is only an estimate, since a magnet's band edges may be other states in the two methods.", "The remaining notes are on the crystal's structure and ground state.", "r²SCAN+U can choose the wrong magnetic order, or give one to a crystal that really has none."], "structure": {"cell": {"a": 4.483, "c": 8.998}, "sites": [["Ni", "2a", 0, 0, 0], ["Co", "2a", 0, 0, 0.3334], ["Te", "2a", 0, 0, 0.6674], ["O", "4c", 0.189, 0.189, 0.4979], ["O", "4c", 0.1956, 0.1956, 0.1712], ["O", "4c", 0.202, 0.202, 0.8305]], "relaxed_in": "r²SCAN+U (U = 2.4 eV on Ni and 2.3 eV on Co)", "starting_structure": "a calculated one from the Alexandria database"}, "values": {"band_gap_eV": 0.75, "gap_type": "indirect", "valence_top_at": "X", "conduction_bottom_at": "A", "least_direct_gap_eV": 0.94, "least_direct_gap_at": "A", "band_gap_with_spin_orbit_eV": 0.75, "sizes_of_the_largest_moments_within_atomic_spheres_μB": {"Ni": 1.6, "Co": 1.31}}, "ground_state": {"method": "r²SCAN+U", "program": "dft", "energy_above_hull_meV_per_atom": 48, "band_gap_eV": 0.09, "band_gap_with_spin_orbit_eV": 0.09, "magnetic_order": "ferromagnetic"}, "notes_on_the_results": {"notes": ["Both edges belong to the majority spin.", "Spin–orbit coupling doesn't change the gap in r²SCAN+U on this structure, and so is taken not to change HSE06's.", "The coupling changes the ground state's gap, and its direct gaps on average, by so little that the bands are taken not to be inverted by it."]}, "run_times": {"this_property": ["HSE06 single point with band energies, 2 runs (18 atoms, 75 k-points, spin-polarised): 1.9 min (bands at 10 k-points) and 2.2 min (bands at 5 k-points) on 16 vCPUs.", "PBEsol+U single point, 6 runs (18 atoms, 16 k-points, spin-polarised): 10 to 20 s each on 4 vCPUs (AMD EPYC), summing to 90 s.", "PBEsol+U search for the lowest filling of the orbitals (18 atoms, 16 k-points, spin-polarised, light settings): 63 s on 4 vCPUs (AMD EPYC).", "HSE06 single point with band energies (18 atoms, 75 k-points, bands at 10 k-points, spin-polarised): 6.9 min on 16 vCPUs (AMD EPYC).", "Together these used 3.1 vCPU-hours."]}}